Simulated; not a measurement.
{"formula": "Mg12Pd6Ga", "space_group": "R-3", "property": "electric field gradients and quadrupole couplings", "method": {"name": "r²SCAN", "program": "our DFT code", "known_error": "In our tests on 74 crystals, 83 quadrupole couplings of various elements lay typically 10% from the measured ones, and within 25% four times in five, though small ones can be far off."}, "notes": ["The gradients are for atoms at rest. Vzz is the tensor's principal value of largest size. A coupling is the size of eQVzz/h, for the isotope's tabulated quadrupole moment Q (Stone, IAEA, INDC(NDS)-0833, 2021). A site's number counts its element's sites in the structure's order.", "The gradient at Pd is what is left of large parts that cancel. In our repeats of gradients over 0.3 × 10²¹ V/m² that passed our other checks, our DFT code's and VASP's sizes differed by over a quarter at 3 of 36 sites of Pd and 12 of 55 of Pt."], "caution": "Some of these results are doubtful; see the notes after them.", "values": {"sites": {"Mg1": {"Vzz_1e21_V_per_m2": -1.43, "asymmetry": 0.71, "isotope": "25Mg", "quadrupole_coupling_size_MHz": 6.88, "highest_NQR_line_MHz": 1.91}, "Mg2": {"Vzz_1e21_V_per_m2": -1.56, "asymmetry": 0.8, "isotope": "25Mg", "quadrupole_coupling_size_MHz": 7.51, "highest_NQR_line_MHz": 2.05}, "Pd": {"Vzz_1e21_V_per_m2": 5.99, "asymmetry": 0.33, "isotope": "105Pd", "quadrupole_coupling_size_MHz": 95.5, "highest_NQR_line_MHz": 28.1}, "Ga": {"Vzz_1e21_V_per_m2": 0.33, "asymmetry": 0.0, "Vzz_axis": "along c", "isotope": "69Ga", "quadrupole_coupling_size_MHz": 1.36, "highest_NQR_line_MHz": 0.68}}}, "structure": {"cell": {"a": 9.796, "c": 12.284}, "sites": [["Mg", "18f", 0.0278, 0.1921, 0.8247], ["Mg", "18f", 0.0536, 0.8353, 0.4105], ["Pd", "18f", 0.0261, 0.4301, 0.7102], ["Ga", "3a", 0, 0, 0]], "relaxed_in": "r²SCAN", "starting_structure": "a calculated one from the Alexandria database"}, "ground_state": {"method": "r²SCAN", "program": "our DFT code", "energy_above_hull_meV_per_atom": 76, "magnetic_order": "none"}, "notes_on_the_results": {"notes": ["By Löwdin's projections, Ga's p orbital along the axis of Vzz holds 1.22 electrons, and the two across it 1.07 each on average. These counts move charge from anions to cations, so they compare only between sites with like neighbours, and to about 0.03 electron. In our tests an imbalance of under 0.2 electron followed the gradient poorly.", "At Mg1, Mg2 and Pd, a coarser mesh of k-points may change the gradient by up to a quarter, or by 0.04 × 10²¹ V/m² where it is small."]}, "run_times": {"this_property": ["Our DFT code, r²SCAN single point with electric field gradients, 2 runs (19 atoms): 20 s (250 k-points) and 38 s (648 k-points) on 16 vCPUs (Intel Xeon).", "Our DFT code, r²SCAN single point (19 atoms, 250 k-points): 30 s on 16 vCPUs (Intel Xeon).", "Together these used 23 vCPU-minutes."]}}